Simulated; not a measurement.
{"formula": "BiGaSeO6", "space_group": "P-31c", "property": "elastic stiffness", "method": {"name": "r²SCAN, from the stresses under strains of about 1% with the atoms relaxed, at 0 K", "program": "dft", "known_error": "In our tests of r²SCAN on semiconductors and insulators without moments, the bulk modulus was typically 6% from the measured one (167 crystals), and the shear modulus 4%, mostly too high (57)."}, "notes": ["The constants are the independent ones, in Voigt's notation, with x along a and y in the plane of a and b.", "The first three moduli are a polycrystal's, as Hill's means of Reuss's and Voigt's bounds, and they give the sound speeds and the Debye temperature. The hydrostatic bulk modulus is a single crystal's, in the limit of zero pressure. The minimum conductivity is Cahill's estimate of what vibrations alone would carry in the same solid fully disordered, at high temperature, and isn't the crystal's.", "An elastically stable crystal can still have unstable vibrations.", "The values leave out spin–orbit coupling.", "The remaining notes are on the crystal's structure and ground state.", "With spin–orbit coupling a gap in r²SCAN is usually too narrow, so it needn't be nearer the real one than the gap without."], "values": {"bulk_modulus_GPa": 159, "shear_modulus_GPa": 74.8, "young_modulus_GPa": 194, "poisson_ratio": 0.3, "elastically_stable": true, "elastic_constants_GPa": {"C11": 299, "C12": 132, "C13": 99.7, "C33": 206, "C44": 79.8, "C15": 31.6}, "density_g_per_cm3": 6.96, "hydrostatic_bulk_modulus_GPa": 155, "bulk_modulus_bounds_GPa": [155, 163], "shear_modulus_bounds_GPa": [69.5, 80.1], "universal_anisotropy_index": 0.81, "bulk_over_shear_modulus": 2.13, "young_moduli_along_x_y_z_GPa": [199, 199, 160], "linear_compressibilities_along_x_y_z_per_TPa": [1.54, 1.54, 3.37], "longitudinal_sound_speed_km_per_s": 6.1, "transverse_sound_speed_km_per_s": 3.28, "mean_sound_speed_km_per_s": 3.66, "debye_temperature_K": 476, "minimum_lattice_thermal_conductivity_W_per_m_K": 1.3}, "structure": {"cell": {"a": 5.015, "c": 9.937}, "sites": [["Bi", "2b", 0, 0, 0], ["Ga", "2c", "1/3", "2/3", 0.25], ["Se", "2d", "2/3", "1/3", 0.25], ["O", "12i", 0.0238, 0.3875, 0.6459]], "relaxed_in": "r²SCAN", "starting_structure": "a calculated one from the Alexandria database"}, "ground_state": {"method": "r²SCAN", "program": "dft", "energy_above_hull_meV_per_atom": 58, "magnetic_order": "none"}, "notes_on_the_results": {"notes": ["The remaining notes are on the crystal's structure and ground state.", "Without spin–orbit coupling, a wide gap in r²SCAN of an oxide of Bi is typically within about 10% of the measured edge of absorption."]}, "run_times": {"this_property": ["r²SCAN relaxation in a fixed cell for the elastic constants, 4 runs (18 atoms, 108 k-points, 5 steps): 9 to 20 s each on 16 vCPUs, summing to 53 s."]}}